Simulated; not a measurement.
{"material": "amorphous SiO₂/largely crystalline HfO₂ with an oxide layer of 75% W and 25% Ce", "family": "dipole layers between amorphous silica and largely crystalline hafnia", "design": {"dopant": "W", "codopant": "Ce", "share": 25}, "added_cations_1e14_per_cm2": {"Ce": 1.81, "W": 5.44}, "method": "Learned potentials made this structure. NEP89 quenched the two films, and PET-MAD relaxed them, and then, with every mass set to 25 u, melted the middle of the stack at 5000 K, held it at 3200 K for 4.5 ps, cooled it to 1400 K in 9 ps and then to 100 K, and relaxed it. r²SCAN at 500 eV (PAW, Γ point, dipole correction) then relaxed it for up to 12 steps, towards 0.12 eV/Å. Atoms tagged 0 stayed where the potentials put them, and those tagged 2 moved as one body. The undoped stacks' and crystalline oxides' values were calculated beforehand in the DFT code, with the same PAW files. A threshold shift is the vacuum step of a blank, which is the same stack with a layer of HfO₂, less this stack's.", "check_against_measurements": "This method missed its check: for six elements, differences between mean shifts were 0.32 V off, where 0.25 was allowed and predicting no change gives 0.44. That supports a large change's direction, and not its size. The other quantities are unchecked. No measured shift was compared for Ce. No measured shift was compared for W.", "limits": "There is no silicon channel, gate metal or fixed charge, and the layer was put at the interface by hand. The potentials have no explicit long-range electrostatics. PET-MAD's energies favour large dipoles more than r²SCAN's do, so it probably exaggerates differences between layers. The slab's free faces can set its gap. The melt's height is fixed by an assumed volume for each oxide, which the added thickness mostly repeats.", "note": "This is one small glass. Its step scatters from glass to glass by 0.6 to 1.2 V, depending on the layer, so only the mean of many is a prediction. A state's shares are as the DFT code divides it among the atoms, and another division would give other shares.", "zero_of_the_shifts": "The blank only adds HfO₂ to HfO₂, which should shift nothing, yet its vacuum step lies 0.26 ± 0.05 V from that of the stack with no layer, for an unknown cause. So the zero of these shifts is unsure by about that much, and those from the blank were mostly more negative than the measured ones.", "threshold_shift_of_all_cells_V": {"mean": -0.38, "standard_error": 0.066, "cells": 123, "mean_from_the_stack_with_no_layer": -0.108}, "r2SCAN": {"vacuum_step_hafnia_less_silica_eV": -0.824, "slab_gap_eV": 0.92, "highest_filled_state_shares": {"O": 0.96, "Si": 0.0, "Hf": 0.04, "Ce": 0.0, "W": 0.0}, "lowest_empty_state_shares": {"O": 0.04, "Si": 0.0, "Hf": 0.0, "Ce": 0.95, "W": 0.01}, "threshold_shift_V": -0.06, "largest_force_left_eV_per_angstrom": 0.071, "dopants": {"Ce": {"effective_coordination_number": 5.24, "oxygen_bond_angstrom": 2.225, "share_of_its_oxygens_on_Si": 0.25, "share_of_its_oxygens_on_Hf": 0.25}, "W": {"effective_coordination_number": 4.57, "oxygen_bond_angstrom": 1.841, "share_of_its_oxygens_on_Si": 0.1, "share_of_its_oxygens_on_Hf": 0.66}}, "Si_O_Si_bridges": 44, "oxygens_on_one_Si": 8, "O_O_bonds": 0}, "structure_from_the_learned_potentials": {"cell_angstrom": [10.5, 10.5, 30.0], "elements": "O Si O O O O Si O O O Si O O Si O O Si Si Si O O Si O O O Si Si O Si O O O Si O O Si Si O O Si O Si O Si O O O O Si Si O O Si O O Si O O Si O O O O O O O Si O O O Si O O O Hf O O O O O Hf O O Hf O O Hf O O O Hf O O O Hf O O O Hf O Hf O O O O O O O O O O O Hf O O Hf Hf Hf O O Hf O O Hf Hf Hf Hf Hf Hf Hf O O O Hf Hf Hf O O O O O O Hf O O O O O O O O O O O O O O O O O Ce W O O O O Ce W W O O W W W", "tags": "010010001011001101110100101100110100100110001000000100100001011101101111112212221112112212212112212111222112122222112122222121222111111121111212111111111111111111111111111111", "positions_angstrom": [[7.891, 5.193, 6.197], [9.355, 1.799, 10.239], [6.822, 0.282, 7.927], [1.609, 0.13, 7.877], [1.761, 2.062, 10.099], [0.536, 1.276, 5.756], [8.693, 3.921, 6.861], [8.406, 7.182, 7.898], [3.549, 8.685, 11.704], [0.491, 7.145, 7.791], [8.846, 4.665, 9.97], [7.824, 1.748, 9.737], [2.058, 3.404, 5.247], [9.74, 7.282, 8.837], [9.664, 6.099, 9.992], [7.071, 8.88, 9.759], [4.563, 2.6, 8.136], [2.189, 7.863, 11.337], [5.994, 5.698, 10.85], [7.305, 4.848, 10.415], [5.439, 8.671, 7.63], [9.938, 9.387, 11.007], [3.94, 5.146, 5.108], [1.858, 6.798, 5.518], [2.594, 4.735, 9.46], [4.308, 0.776, 5.807], [10.323, 3.114, 16.159], [0.927, 8.93, 11.459], [6.03, 9.64, 8.781], [7.02, 7.79, 5.724], [8.675, 8.752, 11.84], [4.12, 0.638, 12.317], [7.302, 1.797, 8.193], [9.828, 8.756, 9.507], [4.41, 7.724, 5.363], [0.564, 7.515, 6.194], [7.141, 8.533, 11.348], [9.622, 7.086, 5.566], [4.414, 2.258, 5.058], [2.804, 3.333, 10.284], [9.745, 0.521, 11.185], [1.221, 1.483, 8.68], [6.127, 2.892, 8.233], [3.434, 6.524, 5.844], [1.742, 7.314, 15.328], [3.928, 3.719, 7.181], [5.436, 10.142, 5.45], [4.317, 1.161, 7.399], [8.194, 6.815, 6.318], [3.628, 3.622, 5.592], [8.135, 2.38, 6.909], [1.852, 6.666, 12.374], [0.884, 2.815, 6.176], [3.536, 6.479, 7.454], [10.126, 1.434, 8.865], [1.424, 10.497, 6.256], [8.848, 4.271, 8.422], [2.868, 0.084, 5.519], [5.616, 8.594, 6.014], [9.552, 3.37, 10.747], [0.703, 9.109, 5.937], [6.058, 9.509, 12.084], [2.946, 3.634, 11.841], [4.848, 10.139, 9.813], [10.112, 3.799, 6.088], [4.126, 2.651, 9.663], [3.385, 6.126, 9.061], [1.507, 2.741, 7.693], [4.924, 6.036, 9.661], [6.605, 7.029, 11.54], [4.592, 9.895, 11.411], [2.525, 7.287, 9.834], [6.058, 9.348, 17.642], [6.681, 3.194, 21.004], [10.095, 0.637, 23.412], [8.348, 10.021, 23.125], [0.388, 0.144, 17.978], [6.596, 9.699, 24.937], [8.346, 7.298, 22.933], [8.343, 2.048, 22.926], [8.426, 2.045, 20.789], [3.135, 0.969, 21.245], [8.061, 0.711, 19.123], [4.845, 8.552, 24.514], [9.724, 3.696, 21.1], [2.498, 9.061, 17.488], [1.344, 8.554, 24.518], [1.344, 4.775, 23.128], [8.222, 5.954, 19.17], [4.844, 10.022, 23.123], [8.344, 3.299, 24.512], [2.743, 1.404, 18.57], [8.346, 4.773, 23.126], [6.623, 0.692, 21.291], [8.152, 7.235, 20.823], [3.096, 2.006, 24.881], [3.1, 7.258, 24.89], [0.17, 7.388, 18.641], [6.595, 5.886, 23.417], [6.09, 3.954, 17.655], [9.059, 0.428, 17.459], [7.276, 7.914, 14.351], [4.843, 4.774, 23.126], [6.592, 7.258, 24.885], [6.594, 2.007, 24.88], [4.489, 8.768, 19.883], [10.022, 6.661, 21.294], [4.841, 7.299, 22.93], [4.508, 3.583, 19.729], [4.843, 2.048, 22.926], [10.091, 2.005, 24.884], [1.344, 10.023, 23.125], [3.094, 0.637, 23.411], [1.342, 7.301, 22.935], [2.371, 4.369, 14.147], [4.327, 2.677, 17.886], [8.346, 8.551, 24.516], [2.09, 0.645, 16.86], [3.094, 9.7, 24.938], [1.341, 2.05, 22.928], [4.843, 3.299, 24.512], [10.096, 9.698, 24.941], [10.092, 7.256, 24.894], [1.201, 7.218, 20.413], [10.094, 5.889, 23.42], [1.426, 0.599, 20.203], [1.343, 3.301, 24.514], [6.597, 0.636, 23.41], [3.094, 5.889, 23.418], [8.959, 7.342, 17.797], [4.064, 1.315, 16.324], [5.202, 4.872, 11.984], [4.853, 8.764, 15.232], [5.24, 5.367, 16.376], [6.458, 9.924, 19.636], [6.661, 4.515, 19.501], [6.594, 4.447, 24.939], [6.744, 0.023, 15.234], [8.52, 9.136, 16.645], [10.104, 0.824, 21.21], [3.203, 6.607, 21.101], [10.094, 4.446, 24.942], [4.924, 2.006, 20.847], [3.093, 4.447, 24.941], [8.404, 3.358, 19.126], [8.158, 8.576, 19.28], [4.076, 6.982, 16.805], [2.676, 9.975, 15.113], [1.171, 2.199, 16.109], [6.984, 4.918, 15.094], [4.605, 5.624, 14.425], [8.98, 5.986, 13.279], [4.772, 2.867, 14.011], [1.471, 9.158, 20.321], [10.224, 4.045, 14.843], [5.298, 6.289, 19.246], [9.115, 2.013, 16.331], [3.738, 4.169, 16.768], [6.939, 6.993, 16.639], [1.107, 5.179, 19.717], [0.715, 5.714, 13.979], [4.908, 7.262, 20.704], [0.62, 2.411, 19.328], [6.557, 5.967, 21.276], [5.347, 1.095, 19.093], [6.478, 8.446, 21.145], [4.605, 0.57, 14.391], [6.587, 8.911, 15.999], [3.054, 8.262, 16.031], [10.281, 4.139, 17.455], [9.459, 6.55, 15.866], [10.338, 3.958, 19.382], [8.037, 6.306, 14.746], [3.998, 4.284, 13.337]]}, "structure_after_r2SCAN": {"cell_angstrom": [10.5, 10.5, 30.0], "elements": "O Si O O O O Si O O O Si O O Si O O Si Si Si O O Si O O O Si Si O Si O O O Si O O Si Si O O Si O Si O Si O O O O Si Si O O Si O O Si O O Si O O O O O O O Si O O O Si O O O Hf O O O O O Hf O O Hf O O Hf O O O Hf O O O Hf O O O Hf O Hf O O O O O O O O O O O Hf O O Hf Hf Hf O O Hf O O Hf Hf Hf Hf Hf Hf Hf O O O Hf Hf Hf O O O O O O Hf O O O O O O O O O O O O O O O O O Ce W O O O O Ce W W O O W W W", "tags": "010010001011001101110100101100110100100110001000000100100001011101101111112212221112112212212112212111222112122222112122222121222111111121111212111111111111111111111111111111", "positions_angstrom": [[7.891, 5.193, 6.197], [9.359, 1.801, 10.236], [6.822, 0.282, 7.927], [1.609, 0.13, 7.877], [1.764, 2.08, 10.094], [0.536, 1.276, 5.756], [8.693, 3.921, 6.861], [8.406, 7.182, 7.898], [3.547, 8.763, 11.715], [0.491, 7.145, 7.791], [8.861, 4.674, 9.963], [7.828, 1.747, 9.736], [2.058, 3.404, 5.247], [9.74, 7.282, 8.837], [9.69, 6.1, 9.986], [7.066, 8.879, 9.76], [4.563, 2.6, 8.136], [2.23, 7.882, 11.345], [6.019, 5.754, 10.808], [7.326, 4.896, 10.399], [5.439, 8.671, 7.63], [9.952, 9.386, 10.997], [3.94, 5.146, 5.108], [1.858, 6.798, 5.518], [2.64, 4.759, 9.477], [4.308, 0.776, 5.807], [10.489, 3.257, 16.207], [0.923, 8.887, 11.476], [6.03, 9.64, 8.781], [7.02, 7.79, 5.724], [8.678, 8.78, 11.822], [4.182, 0.726, 12.286], [7.302, 1.797, 8.193], [9.834, 8.758, 9.499], [4.41, 7.724, 5.363], [0.564, 7.515, 6.194], [7.142, 8.564, 11.353], [9.622, 7.086, 5.566], [4.414, 2.258, 5.058], [2.816, 3.346, 10.295], [9.777, 0.521, 11.169], [1.221, 1.483, 8.68], [6.127, 2.892, 8.233], [3.434, 6.524, 5.844], [1.933, 7.548, 15.284], [3.928, 3.719, 7.181], [5.436, 10.142, 5.45], [4.317, 1.161, 7.399], [8.194, 6.815, 6.318], [3.628, 3.622, 5.592], [8.135, 2.38, 6.909], [1.987, 6.674, 12.395], [0.884, 2.815, 6.176], [3.536, 6.479, 7.454], [10.126, 1.444, 8.858], [1.424, 10.497, 6.256], [8.848, 4.271, 8.422], [2.868, 0.084, 5.519], [5.616, 8.594, 6.014], [9.545, 3.373, 10.744], [0.703, 9.109, 5.937], [6.065, 9.555, 12.079], [2.938, 3.65, 11.858], [4.85, 10.158, 9.802], [10.112, 3.799, 6.088], [4.129, 2.655, 9.665], [3.412, 6.152, 9.06], [1.507, 2.741, 7.693], [4.971, 6.112, 9.613], [6.609, 7.06, 11.567], [4.606, 9.947, 11.402], [2.557, 7.314, 9.842], [6.348, 9.732, 17.574], [6.866, 3.527, 20.965], [10.293, 0.97, 23.38], [8.546, 10.354, 23.093], [0.668, 0.412, 18.104], [6.794, 10.032, 24.904], [8.544, 7.63, 22.9], [8.541, 2.38, 22.893], [8.618, 2.39, 20.782], [3.347, 1.269, 21.202], [8.28, 1.041, 19.15], [5.043, 8.884, 24.482], [9.968, 4.004, 21.093], [2.706, 9.275, 17.479], [1.542, 8.886, 24.485], [1.542, 5.107, 23.095], [8.391, 6.301, 19.129], [5.042, 10.355, 23.09], [8.542, 3.631, 24.479], [2.999, 1.698, 18.521], [8.544, 5.105, 23.093], [6.802, 1.018, 21.264], [8.368, 7.581, 20.786], [3.294, 2.339, 24.849], [3.298, 7.59, 24.858], [0.371, 7.674, 18.604], [6.793, 6.219, 23.384], [6.308, 4.287, 17.604], [9.324, 0.568, 17.578], [7.496, 8.184, 14.261], [5.041, 5.107, 23.094], [6.79, 7.591, 24.852], [6.792, 2.339, 24.847], [4.709, 9.098, 19.828], [10.218, 6.947, 21.246], [5.039, 7.631, 22.898], [4.697, 3.871, 19.654], [5.041, 2.38, 22.893], [10.289, 2.338, 24.852], [1.542, 10.356, 23.092], [3.292, 0.97, 23.378], [1.54, 7.633, 22.903], [2.43, 4.425, 14.168], [4.581, 2.914, 17.843], [8.544, 8.883, 24.484], [2.335, 0.86, 16.878], [3.292, 10.032, 24.905], [1.539, 2.383, 22.895], [5.041, 3.631, 24.479], [10.294, 10.03, 24.908], [10.29, 7.588, 24.861], [1.413, 7.504, 20.402], [10.292, 6.221, 23.387], [1.611, 0.878, 20.206], [1.541, 3.634, 24.481], [6.795, 0.968, 23.377], [3.292, 6.222, 23.386], [9.181, 7.589, 17.761], [4.306, 1.51, 16.275], [5.193, 4.9, 11.888], [5.068, 8.976, 15.264], [5.397, 5.578, 16.264], [6.679, 10.255, 19.617], [6.86, 4.839, 19.467], [6.792, 4.78, 24.907], [6.933, 0.248, 15.055], [8.776, 9.367, 16.554], [10.292, 1.133, 21.178], [3.417, 6.929, 21.068], [10.292, 4.779, 24.909], [5.107, 2.323, 20.818], [3.291, 4.78, 24.909], [8.634, 3.718, 19.132], [8.418, 8.927, 19.213], [4.229, 7.152, 16.769], [2.878, 10.184, 15.098], [1.336, 2.344, 16.098], [7.089, 5.206, 14.955], [4.642, 5.77, 14.309], [9.202, 6.194, 13.269], [4.884, 3.0, 13.946], [1.664, 9.436, 20.35], [10.301, 4.154, 14.868], [5.489, 6.612, 19.22], [9.311, 2.144, 16.463], [3.954, 4.34, 16.636], [7.114, 7.278, 16.541], [1.363, 5.482, 19.684], [0.862, 5.828, 14.096], [5.115, 7.597, 20.668], [0.917, 2.73, 19.363], [6.767, 6.313, 21.236], [5.582, 1.416, 19.056], [6.702, 8.781, 21.097], [4.774, 0.748, 14.334], [6.846, 9.191, 15.952], [3.253, 8.475, 16.012], [10.521, 4.341, 17.442], [9.617, 6.731, 15.841], [10.593, 4.259, 19.39], [8.2, 6.568, 14.686], [4.038, 4.392, 13.288]]}, "run_times": ["melt and quench of 2 cells with the learned potential PET-MAD, 64 runs (174 atoms): 2,205 to 5,605 s each on 4 vCPUs (AMD EPYC, Intel Xeon).", "r²SCAN relaxation, 128 runs (174 atoms): 479 to 16,549 s each on 16 vCPUs (AMD EPYC, Intel Xeon).", "HSE06 single point, 4 runs (174 atoms): 662 to 1,140 s each on 16 vCPUs (AMD EPYC, Intel Xeon)."]}